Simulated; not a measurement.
{"formula": "AgScS2", "space_group": "C2/m", "property": "Bader charges", "method": {"name": "r²SCAN, with Bader's analysis of the density", "program": "our DFT code", "known_error": "In our tests on over 100 crystals, our DFT code's and VASP's mean charges of an element differed by 0.01 e in the median, and by about 0.3 e at most, in perchlorates, where our DFT code's match a calculation with all the electrons."}, "notes": ["A Bader charge is not an oxidation state: in a salt it's usually smaller, and in an alloy it also counts how the atoms share the space.", "Our own script averages the atoms' charges, and gives any maximum of the density on a bond between two like atoms of a non-metal or metalloid to those atoms.", "The remaining notes are on the crystal's structure and ground state.", "r²SCAN puts Cu's and Ag's filled d levels too high, so such a compound's gap is typically 0.6 to 1.1 eV too narrow, and can close."], "values": {"mean_charges_e": {"Ag": 0.44, "Sc": 1.87, "S": -1.15}, "mean_basin_volumes_Å3": {"Ag": 22.1, "Sc": 10.0, "S": 26.2}}, "structure": {"cell": {"a": 14.095, "b": 3.744, "c": 6.524, "beta": 101.1}, "sites": [["Ag", "4i", 0.0263, 0, 0.2338], ["Sc", "4i", 0.2538, 0, 0.2495], ["S", "4i", 0.1476, 0, 0.8785], ["S", "4i", 0.3521, 0, 0.6253]], "relaxed_in": "r²SCAN", "starting_structure": "a calculated one from the Alexandria database"}, "ground_state": {"method": "r²SCAN", "program": "our DFT code", "energy_above_hull_meV_per_atom": 0, "magnetic_order": "none"}, "run_times": {"this_property": ["Our DFT code, r²SCAN single point with Bader charges (8 atoms, 240 k-points): 13 s on 4 vCPUs (AMD EPYC)."]}}